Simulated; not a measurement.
{"film": "amorphous In–Ga–Zn oxide (In:Ga:Zn = 3:1:2)", "defect": "one added H", "method": "Plane-wave PAW DFT in VASP 6.6.1, with the potentials In_d, Ga_d_GW, Zn, O and H, at 450 eV, in a periodic amorphous cell of about 72 metal atoms, made self-consistent at the one k-point (¼, ¼, ¼). Each run begins with a rough one in PBEsol, which in a charged cell gives a BRMIX warning, as it starts from neutral atoms. Every run is a single point at a structure that r²SCAN relaxed in our DFT code, in a cell that a learned potential had quenched. A defect's structure is a minimum from a search about one site. It needn't be the lowest there, nor its charge the stable one. The cell has one defect for about 100 O, and a uniform background cancels any charge. Its O are matched to the perfect film's by the least movement, which also names any vacant site, and a distance from the defect is from the nearest of that site and its H. r²SCAN and LAK are meta-GGAs, and HSE06 is a screened hybrid. A shift is a core electron's binding energy, as XPS sees it, less its element's mean in the perfect cell. An initial-state shift has no hole, and is that of the depth of r²SCAN's 1s level, for the metals too. A shift with the hole comes from the cost in total energy of taking an electron from one atom's O 1s, In 3d, Ga 2p or Zn 2p shell and out of the cell, while the valence electrons relax, without spin, and the atoms and the other core electrons are held. That cost less the 1s level's depth is set against its mean over eight O, or two atoms of that metal, drawn at random from the perfect cell, and the difference is added to the initial-state shift. A defect's cell is aligned with the perfect one on the levels of the half of the atoms that lie furthest from the defect. The atoms described are any hydroxyl's O, the nearest metal to any H on metal and, where electrons are trapped, the nearby metal or pair of metals whose spheres gain most s electrons in r²SCAN. Beside an H, those must also match the metals that hold the electrons in our DFT code. If that leaves no O or no metal, the most changed one is added, which is that within 4 Å whose 1s level the defect moves most, up or down. In, Ga and Zn count as bonded to O within 2.65, 2.35 and 2.5 Å, and to H within 2.45, 2.2 and 2.25, and H to O within 1.3.", "film's_making": "The film is modelled by 7 cubic, periodic and stoichiometric cells of 168 atoms, with no surface and no hydrogen of their own. A learned potential cooled each from a melt, at 10 K/ps from 1,900 to 700 K, at no pressure. 1 more of this film's cells was dropped for beginning to crystallise. r²SCAN relaxed the cells to zero pressure, though a cube keeps a shear stress of about 1 GPa, and aged them: it put a vacancy (neutral, and +2) or a proton at each O, or a hydride beside each metal atom, relaxed, undid that and relaxed again, and kept any form that was over 0.04 eV lower with no O–O or metal–metal bond. A wider search can still find lower ones. A sputtered or ALD film isn't made so, and its structure may differ.", "known_errors": "An initial-state shift can have the wrong sign beside a defect: in our first 450 or so defects, r²SCAN's hole added 0.4 to 1.0 eV at a hydroxyl, and took 0.3 to 1.0 eV from a metal with trapped electrons, 0.2 ± 0.1 from a hydride's metal and 0.1 ± 0.2 from an O beside a vacancy. Beside a charged defect that was alone, with no free carriers, the shifts would be roughly 0.2 eV higher for each positive charge and lower for each negative one, which can be 100% of them, and that isn't added. The few drawn atoms leave the zero of the shifts with a hole unsure by about 0.04 eV, or 8% of a shift of 0.5 eV. In five defects' cells, a cutoff of 600 eV or four k-points moved r²SCAN's shifts by at most 0.01 eV, or 2% of their mean size. Between gases, such shifts were within about 5% of those of PySCF with all electrons, though each metal had only two or three gases. No larger cell was tried, and no second code has repeated a film.", "lab_check": "Against hydroxyls' measured O 1s shifts in eight crystalline hydroxides and oxyhydroxides, r²SCAN's were 14% (0.16 eV) off on average, mostly too small, which passes our bar of 25%. LAK's and HSE06's were 12% off. In amorphous InGaZnO₄, ZnGa₂O₄ and ZnAl₂O₄, seven separations of O 1s from a metal's line, less the same in that metal's own oxide, were 92% (0.23 eV) off in r²SCAN, which misses that bar, though the sources themselves scatter by 0.1 to 0.3 eV. The shifts of metal–metal bonds in GaSe and InSe had the right sign and were 33% too small, but are too few for a test. No shift at a vacancy or a hydride was checked.", "series": "XPS shifts: added H atoms in amorphous In–Ga–Zn oxide (In:Ga:Zn = 3:1:2)", "cell": {"name": "cell 2, site 148", "atoms_with_no_defect": "In36 Ga12 Zn24 O96", "side_Å": 12.87, "film's_density_g/cm³": 6.19}, "charge": "+1", "hydrogen_is": "a hydroxyl", "atoms_within_4_Å_of_the_defect_or_described_below,_by_their_numbers_in_this_cell,_xyz_in_Å": "H 168: 0.00 0.00 0.00; O 162: -0.25 0.88 -0.38; O 144: 0.32 -1.04 1.34; Zn 61: -1.22 1.34 1.39; Ga 39: 1.33 1.97 -0.38; Zn 67: 0.53 -0.14 -2.60; O 148: -2.39 -0.30 1.28; O 149: 2.08 0.63 -1.69; O 128: 0.18 -2.07 -1.90; In 21: 0.89 -2.70 0.15; Ga 37: -1.29 -1.68 1.95; O 135: 2.57 1.25 0.86; In 18: 1.82 0.18 2.53; O 161: -0.11 1.23 2.96; In 7: -2.17 1.76 -1.75; Zn 48: 3.28 -0.24 -0.37; O 160: -2.16 2.55 0.22; O 105: 2.80 -1.87 0.42; O 117: 0.65 3.33 0.98; O 79: -0.79 1.34 -3.20; O 166: -1.78 -3.02 0.77; O 167: -3.51 0.07 -1.53; In 11: -3.54 -1.58 0.02; O 130: 1.62 3.26 -1.63", "atoms": [{"line": "O 1s of atom 162", "is": "a hydroxyl's O", "neighbours_(and_how_many_O_each_metal_has)": "Ga at 1.92 Å (5 O), Zn at 2.07 Å (4 O), In at 2.52 Å (5 O); H at 0.992 Å", "from_the_defect_Å": 0.99, "in_the_perfect_film": "Ga at 1.86 Å (5 O), Zn at 1.98 Å (4 O), Zn at 2.16 Å (5 O), In at 2.21 Å (5 O)", "moved_from_there_Å": 0.32, "initial-state_shift_in_r²SCAN_eV": 0.74, "of_which_the_change_from_the_perfect_film_eV": 1.11, "shift_with_the_hole_eV": {"r²SCAN": 1.47, "LAK": 1.6, "HSE06": 1.5}}, {"line": "Zn 2p of atom 61", "is": "the most changed metal within 4 Å", "neighbours": "O at 1.92, 1.93, 2.01 and 2.07 Å; nearest metal Ga at 3.07 Å", "from_the_defect_Å": 2.28, "in_the_perfect_film": "O at 1.98, 1.98, 2.01 and 2.01 Å; nearest metal Ga at 2.93 Å", "moved_from_there_Å": 0.41, "initial-state_shift_in_r²SCAN_eV": 0.43, "of_which_the_change_from_the_perfect_film_eV": 0.46, "shift_with_the_hole_eV": {"r²SCAN": 0.48, "LAK": 0.53, "HSE06": 0.49}}], "other_atoms_within_4_Å": {"columns": "the atom (and its neighbours), its distance from the defect in Å, its initial-state shift in r²SCAN, and the change in that from the perfect film, in eV", "rows": ["O 144 (In2Ga) 1.72 0.09 0.27", "Ga 39 (5 O) 2.41 -0.12 0.24", "Zn 67 (4 O, was 5 O) 2.65 -0.02 0.22", "O 148 (In2GaZn) 2.73 0.59 0.03", "O 149 (GaZn3) 2.75 -0.50 0.18", "O 128 (In3Zn) 2.82 0.27 0.05", "In 21 (5 O) 2.85 0.12 0.02", "Ga 37 (4 O) 2.88 0.22 0.09", "O 135 (InGaZn2) 2.99 0.31 0.06", "In 18 (6 O) 3.12 0.14 0.09", "O 161 (In3Zn) 3.21 0.23 0.17", "In 7 (5 O) 3.30 0.59 0.35", "Zn 48 (4 O) 3.31 0.00 0.04", "O 160 (In2Zn2) 3.35 0.24 0.37", "O 105 (In2Zn) 3.40 -0.33 -0.01", "O 117 (In2GaZn) 3.53 0.08 0.10", "O 79 (InGaZn) 3.56 -0.01 0.30", "O 166 (In2Ga) 3.59 0.55 0.04", "O 167 (In3Ga) 3.83 0.57 0.07", "In 11 (6 O) 3.87 0.89 0.01", "O 130 (In2Ga) 3.99 -0.35 0.05"]}, "initial-state_shifts_in_r²SCAN_of_the_cell's_95_O_other_than_a_hydroxyl's": {"mean_change_from_the_perfect_film_of_the_13_within_4_Å_eV": 0.13, "greatest_eV": {"here": 1.02, "at_the_same_sites_in_the_perfect_film": 1.02}, "number_over_+0.8_eV": {"here": 1, "at_the_same_sites_in_the_perfect_film": 1}}, "rough_addition_to_the_shifts_beside_the_defect_if_it_were_alone,_with_no_background_or_free_carriers,_as_a_point_charge_in_the_film's_calculated_static_permittivity_eV": 0.19, "mean_seconds_for_one_hole_on_16_vCPUs,_with_the_last_two_starting_from_r²SCAN's_orbitals": {"the start in PBEsol": 304, "r²SCAN": 489, "LAK": 587, "HSE06": 3166}, "run_times": ["r²SCAN ground state, with core levels and field gradients, in VASP, 2 runs (168 to 169 atoms): 483 to 549 s each on 16 vCPUs (AMD EPYC).", "single points with a core hole in r²SCAN, then LAK, then HSE06, in VASP, 2 runs (169 atoms): 3,697 to 5,402 s each on 16 vCPUs (AMD EPYC).", "LAK ground state, with core levels and field gradients, in VASP (169 atoms): 888 s on 16 vCPUs (AMD EPYC).", "HSE06 ground state, with core levels and field gradients, in VASP (169 atoms): 3,026 s on 16 vCPUs (AMD EPYC)."]}